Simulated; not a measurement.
{"material": "amorphous Si₅₁B₂₅Zn₂₄ oxide", "nominal_atomic_percent": {"B": 9.49, "O": 62.05, "Si": 19.35, "Zn": 9.11}, "how_its_cells_were_made": "The learned potential PET-MAD-S 1.6 cooled 6 melts of about 101 atoms (starting temperature 4100 to 4400 K) at 110 to 120 K/ps, with its pressure corrected to DFT's, to 45% of their starting temperature, and then to 300 K in a few ps. VASP, in r²SCAN+rVV10 without spin, then relaxed each glass's atoms and volume at 0 K. Springs kept the hot anions from pairing. So fast a quench leaves more disorder than a real glass has, and the composition may really crystallise or unmix.", "cell": "Number 5 of 6. One cell's values scatter about the glass's.", "atoms_in_the_cell": {"B": 10, "O": 62, "Si": 19, "Zn": 9}, "structure": {"method": "A learned potential's quench, last relaxed in r²SCAN+rVV10 by our DFT code.", "cubic_cell_side_angstrom": 11.164, "positions_angstrom": {"B": [[6.44, 10.56, 1.73], [6.86, 6.23, 5.28], [8.63, 0.93, 1.39], [8.51, 4.6, 9.59], [3.63, 4.76, 2.89], [2.39, 8.2, 10.18], [5.46, 2.62, 10.34], [2.78, 0.68, 2.27], [2.34, 3.83, 4.84], [9.96, 0.6, 7.86]], "O": [[4.78, 4.43, 2.29], [0.48, 3.39, 7.15], [6.33, 10.6, 3.18], [2.61, 5.12, 10.24], [3.0, 8.05, 0.19], [6.02, 3.19, 0.34], [7.43, 0.22, 1.24], [10.16, 8.78, 5.95], [2.41, 2.67, 5.62], [5.7, 9.76, 1.01], [1.15, 4.55, 4.87], [4.47, 9.01, 4.3], [2.98, 0.82, 0.94], [5.55, 9.23, 6.67], [9.06, 1.51, 0.28], [0.33, 10.7, 4.58], [9.85, 9.44, 11.0], [9.68, 4.58, 5.81], [7.48, 6.02, 4.1], [3.35, 7.73, 6.34], [9.43, 4.39, 3.04], [6.06, 7.63, 9.48], [7.27, 5.0, 1.75], [3.01, 8.01, 8.95], [0.89, 7.72, 7.37], [4.9, 0.21, 5.33], [0.88, 1.83, 10.69], [3.79, 0.14, 3.02], [1.03, 8.57, 10.11], [10.79, 2.41, 4.82], [4.43, 0.1, 7.98], [2.97, 3.93, 7.87], [8.88, 10.95, 5.38], [2.72, 5.63, 2.36], [9.12, 1.54, 7.32], [5.31, 5.81, 0.18], [9.83, 0.23, 9.17], [2.29, 9.95, 7.33], [7.67, 10.16, 9.73], [9.36, 4.16, 10.51], [9.0, 6.93, 2.22], [7.39, 5.8, 6.46], [0.82, 10.56, 0.73], [9.73, 6.56, 7.41], [2.08, 1.35, 7.76], [1.59, 1.05, 2.83], [8.68, 4.31, 8.23], [7.42, 5.39, 9.91], [0.16, 8.05, 1.45], [6.88, 0.37, 6.97], [7.73, 2.09, 4.99], [11.06, 7.19, 3.86], [9.71, 9.42, 2.93], [6.14, 1.74, 9.61], [9.76, 8.85, 8.48], [9.29, 0.92, 2.62], [4.18, 3.0, 9.99], [10.85, 11.1, 7.07], [3.4, 4.12, 4.1], [4.95, 5.26, 8.85], [2.45, 10.99, 9.8], [5.66, 6.91, 5.32]], "Si": [[2.01, 2.84, 7.26], [10.41, 10.34, 5.7], [3.65, 4.38, 9.31], [5.98, 6.09, 9.8], [11.02, 3.74, 5.69], [4.77, 8.18, 5.69], [8.36, 5.54, 2.8], [2.37, 8.32, 7.51], [1.75, 0.58, 11.07], [9.23, 9.89, 9.58], [5.88, 4.58, 1.12], [10.46, 7.97, 7.33], [10.23, 7.88, 2.67], [5.44, 10.86, 6.79], [8.08, 1.09, 6.15], [4.82, 10.55, 3.95], [8.83, 5.3, 6.99], [0.22, 9.09, 0.22], [2.83, 0.0, 8.25]], "Zn": [[8.3, 10.55, 3.56], [1.2, 1.26, 4.69], [9.06, 2.72, 3.78], [1.21, 6.09, 3.36], [3.21, 6.21, 0.47], [7.66, 0.95, 10.18], [10.46, 2.75, 10.73], [11.09, 10.99, 2.61], [6.2, 9.09, 10.53]]}}, "density": {"method": "The volume that VASP's r²SCAN+rVV10 gave after the learned potential's quench.", "known_error": "It was 4% from the measured density (root mean square) in 45 oxide glasses and dense films.", "g_per_cm3": 2.65}, "thermal_conductivity": {"method": "Calculated by the harmonic theory of Allen and Feldman, in r²SCAN+rVV10 without spin, by our plane-wave PAW DFT code. That relaxed the cell's atoms again at its volume, to 0.003 eV/Å, and found its force constants by perturbation theory, at 500 eV and Γ. They were interpolated to 4×4×4 wavevectors, with the long-ranged forces of the Born charges. A mode's diffusivity sums its couplings to the others by the heat flux, and we gave that sum's delta function a Gaussian's standard deviation of 1.5 meV, which is four spacings of the lower half of the modes. The modes have Bose–Einstein statistics, and the structure is frozen at every temperature. Anharmonicity, the long free paths of sound waves, any electrons' heat and a film's interfaces are left out.", "known_error": "It usually reads low, and it failed its check on films. For about 55 bulk oxide glasses at room temperature, it gave a median 0.8 of the measured value, and 0.65 to 1.1 for eight in ten. About a quarter of those were measured as diffusivities, which we multiplied by our own heat capacities. For 19 oxide and nitride films the median was 0.8 too, but that range was 0.5 to 1.6, and it predicted the changes between one laboratory's films no better than assuming none. In–Zn and In–Ga–Zn oxides read 0.45 to 0.75, and no oxide of Hf or Zr could be checked. Other temperatures are nearly unchecked, and the cold values can be much lower still, as Si₃N₄'s was at 100 K.", "at_300_k_w_per_m_k": 0.631, "along_x_y_and_z_at_300_k_w_per_m_k": [0.712, 0.5, 0.681], "by_temperature_w_per_m_k": {"100 K": 0.36, "150 K": 0.465, "200 K": 0.538, "250 K": 0.591, "300 K": 0.631, "400 K": 0.688, "500 K": 0.724, "600 K": 0.749}}, "dielectric_response": {"method": "Perturbation theory in r²SCAN+rVV10 by our DFT code, on a shifted 2×2×2 mesh, with the ions' part from the harmonic modes at Γ. One soft mode can dominate that part in a cell.", "known_error": "These weren't themselves checked against measurements. In 356 oxide cells both constants were a median 2% above those of a method in VASP, whose static constant erred by about 25% against measured oxides. That one was 1.6 to 1.8 times too high for five of nine films with much La or Zr, and only 0.4 to 0.6 of the four highest measured constants, those of Nb₂O₅, SrTa₂O₆, LaLuO₃ and a bismuth borate.", "electronic_dielectric_constant": 2.36, "static_dielectric_constant": 5.01, "mean_born_charges_e": {"B": 2.18, "O": -1.62, "Si": 3.23, "Zn": 1.94}}, "run_times": ["r²SCAN+rVV10 relaxation, perturbation theory with a field and Allen–Feldman sums in our DFT code (100 atoms): 497 s on 16 vCPUs (AMD EPYC)."]}